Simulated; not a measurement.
{"formula": "PbBr2", "space_group": "Pnma", "property": "relaxed structure and formation energy", "method": {"name": "r²SCAN+rVV10", "program": "dft", "known_error": "On compounds with a large volume per atom in our tests, it missed measured formation enthalpies by 0.06 eV per atom and volumes by 1.7% on average. Its competing phases and elements may have used one too. Put on one zero, their energies agreed within 0.13 meV per atom in nine of ten, but about one magnetic run in fifty ended in another state."}, "notes": ["A learned potential took the relaxation's first steps, and DFT finished it. No distortion of lower symmetry was looked for, except any that an order of spins or orbitals brings, so the crystal may be unstable against one.", "The values with spin–orbit coupling rest on a further run, with no atom moved. All the others leave it out. In our tests on four compounds of Pb, formation energies lay 0.12 eV per atom below measured enthalpies on average without the coupling, and 0.03 below with it.", "The hull is built from a list of measured and predicted phases of these elements, in the same method. Most of those were relaxed by a learned potential and then loosely by DFT, which in a few left the potential's cell as it was.", "Without spin–orbit coupling, which lowers free atoms of Tl, Pb, Bi and Po, the cohesive energy is too high.", "A label such as Br1 counts that element's sites, in the structure's order.", "The formation energy is relative to fcc Pb and solid Br₂.", "Without spin–orbit coupling, the gap in r²SCAN+rVV10 of a halide of Tl or Pb is typically about 10% too narrow.", "With spin–orbit coupling a gap in r²SCAN+rVV10 is usually too narrow, so it needn't be nearer the real one than the gap without."], "values": {"formation_energy_eV_per_atom": -1.055, "energy_above_hull_meV_per_atom": 0, "cohesive_energy_eV_per_atom": 3.08, "band_gap_eV": 3.54, "gap_is_direct": false, "least_direct_gap_eV": 3.66, "density_g_per_cm3": 6.73, "volume_Å3_per_atom": 30.19, "magnetic_order": "none", "formation_energy_with_spin_orbit_eV_per_atom": -0.957, "band_gap_with_spin_orbit_eV": 2.89, "least_direct_gap_with_spin_orbit_eV": 3.0, "dimensions_of_bonding": 3, "is_polar": false, "nearest_neighbours_Å": {"Pb–Br": 2.97}, "neighbours": {"Pb": "7 Br at 2.97 to 3.26 Å [2 more Br at 3.90 Å]", "Br1": "3 Pb (1 at 2.97 and 2 at 3.18 Å)", "Br2": "4 Pb (2 at 3.03 and 2 at 3.26 Å)"}, "lowest_mixture_of_other_formulas": [{"formula": "PbBr3", "space_group": "C2/m", "share_of_atoms": 0.889, "formation_energy_eV_per_atom": -0.745, "structure_is_from": "Alexandria"}, {"formula": "Pb", "share_of_atoms": 0.111}], "energy_above_that_mixture_meV_per_atom": -393}, "measured": ["Measured at an unlisted temperature: a = 8.068 Å, b = 4.767 Å and c = 9.466 Å (Wyckoff, Crystal Structures, volume 1, 1963; COD 9009196). The relaxed volume is 0.5% smaller. In the measured cell, the relaxed fractional coordinates put every atom within 0.09 Å of its measured place.", "The measured enthalpy of formation is −0.963 eV per atom, taken here to be of the form with space group Pnma (quoted on the web site chm.uri.edu). Measured enthalpies take bromine as liquid, and the calculation as solid.", "The measured band gap is 4.1 eV, below 8 K, by two-photon excitation spectroscopy, on a single crystal, taken here to be of the form with space group Pnma (Iwanaga and Hayashi, arXiv:cond-mat/0208320, 2002).", "The measured optical gap is about 3.97 eV, the peak of an exciton, below 8 K, from polarised reflection spectra, on a single crystal, taken here to be of the form with space group Pnma (Iwanaga et al., Physical Review B, 2000).", "The measured melting point is 644 K (quoted by Seko et al., arXiv:1310.1546, 2013).", "The measured heat capacity is 26.7 J/(K·mol of atoms), at 298 K (quoted by the CRC Handbook of Chemistry and Physics, 2000).", "The measured standard entropy is 53.83 J/(K·mol of atoms), at 298 K (quoted by the CRC Handbook of Chemistry and Physics, 2000).", "A measured enthalpy of formation is usually for about 298 K, and from the elements in their standard states. It includes zero-point motion and the heat that the compound and its elements take up from 0 K, which a calculated formation energy leaves out.", "A measured gap includes the effects of vibrations and of spin–orbit coupling, which usually narrow it, and an optical one is lower again by the exciton's binding. Where the gap is indirect, a value that isn't said to be direct or indirect may be the lowest direct gap.", "Measured: band gap 4.23 eV (from exciton spectrum).", "Measured: band gap 4.1 eV (8 K, two-photon excitation spectroscopy).", "Measured: cohesive energy 166.3 kcal/mol.", "Measured: cohesive energy 2.42 eV per atom (heats of formation).", "Measured: density 6.67 g/cm³ (given as specific gravity).", "Measured: density 6.69 g/cm³ (orthorhombic, 298 K).", "Measured: formation enthalpy -277.4 kJ/mol (298 K).", "Measured: formation enthalpy -278.7 kJ/mol (standard enthalpy quoted from a thermochemical table).", "Measured: formation enthalpy -278.7 kJ/mol (orthorhombic, 298 K).", "Measured: optical gap 3.93 eV (8 K, two-photon excitation spectroscopy).", "Measured: volume 30.32 Å³/atom (diffraction)."], "structure": {"cell": {"a": 8.005, "b": 4.725, "c": 9.581}, "sites": [["Pb", "4c", 0.2344, 0.25, 0.0896], ["Br", "4c", 0.0172, 0.25, 0.8384], ["Br", "4c", 0.1419, 0.25, 0.4206]], "relaxed_in": "r²SCAN+rVV10", "before_relaxation": {"source": "a calculated one from the Materials Project", "space_group": "Pnma", "cell": {"a": 8.13, "b": 4.743, "c": 9.879}, "sites": [["Pb", "4c", 0.2335, 0.25, 0.0775], ["Br", "4c", 0.0091, 0.25, 0.8438], ["Br", "4c", 0.1413, 0.25, 0.4138]]}}, "notes_on_the_results": {"notes": ["Through its 7 Br, Pb shares edges with 6 Pb, and corners with 6 Pb.", "Another structure of this formula, one from our own calculations in space group C2/c, lies 7 meV per atom above the crystal.", "No moments survive from a start with parallel spins.", "The band gap is indirect, from a point near k = (0.39, 0.45, 0.03) to a point near k = (0.37, 0, 0.41). The least direct gap lies at a point near k = (0.37, 0, 0.37). Here k is in the reciprocal axes of the conventional cell."]}, "run_times": {"relaxation_and_ground_state": ["r²SCAN+rVV10 single point, 2 runs (12 atoms): 8 s (24 k-points) and 14 s (45 k-points, spin-polarised) on 4 vCPUs (AMD EPYC).", "r²SCAN+rVV10 relaxation, 2 runs (12 atoms): 6 s (108 k-points, 2 steps) and 10 s (45 k-points, 7 steps) on 16 vCPUs (AMD EPYC).", "r²SCAN+rVV10 single point with band energies, 4 runs (12 atoms, 45 k-points): from 8 s (bands at 56 k-points) to 10 s (bands at 77 k-points) on 16 vCPUs (AMD EPYC), summing to 36 s.", "r²SCAN+rVV10+SOC single point with band energies, 2 runs (12 atoms, 24 k-points): 12 s (bands at 16 k-points) and 13 s (with a search for the band edges over many further k-points) on 16 vCPUs (AMD EPYC).", "Together these used 22 vCPU-minutes."]}}